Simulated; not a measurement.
{"formula": "(NH4)3Zr2(SO4)F9·2H2O", "space_group": "C2/m", "property": "Bader charges", "method": {"name": "r²SCAN+rVV10, with Bader's analysis of the density", "program": "our DFT code", "known_error": "In our tests on over 100 crystals, our DFT code's and VASP's mean charges of an element differed by 0.01 e in the median, and by about 0.3 e at most, in perchlorates, where our DFT code's match a calculation with all the electrons."}, "notes": ["Sites are numbered by element in the order of the structure's list, and are given only where an element's atoms differ by 0.05 e or more.", "A Bader charge is not an oxidation state: in a salt it's usually smaller, and in an alloy it also counts how the atoms share the space.", "Our own script averages the atoms' charges, and gives any maximum of the density on a bond between two like atoms of a non-metal or metalloid to those atoms.", "The remaining notes are on the crystal's structure and ground state.", "The gap in r²SCAN+rVV10 is typically 20 to 30% too narrow, by our tests."], "structure": {"cell": {"a": 12.12, "b": 10.048, "c": 11.831, "beta": 116.72}, "sites": [["N", "4g", 0, 0.1821, 0], ["N", "4i", 0.3122, 0, 0.7107], ["N", "4i", 0.3287, 0, 0.3455], ["H", "4i", 0.3679, 0, 0.6663], ["H", "4i", 0.3717, 0, 0.4423], ["H", "4i", 0.363, 0, 0.8065], ["H", "4i", 0.3952, 0, 0.3152], ["H", "8j", 0.0392, 0.2394, 0.0793], ["H", "8j", 0.0688, 0.1239, 0.9967], ["H", "8j", 0.0964, 0.3347, 0.8235], ["H", "8j", 0.1712, 0.1949, 0.8474], ["H", "8j", 0.2265, 0.4171, 0.6862], ["H", "8j", 0.2437, 0.4178, 0.3165], ["Zr", "8j", 0.0648, 0.1796, 0.387], ["S", "4i", 0.2964, 0, 1.0005], ["O", "4i", 0.1826, 0, 0.0173], ["O", "4i", 0.4061, 0, 0.1286], ["O", "8j", 0.0919, 0.2418, 0.7958], ["O", "8j", 0.1978, 0.3791, 0.0682], ["F", "4f", 0.25, 0.25, 0.5], ["F", "4i", 0.0305, 0, 0.706], ["F", "4i", 0.1734, 0, 0.4578], ["F", "8j", 0.048, 0.3732, 0.4023], ["F", "8j", 0.1004, 0.1666, 0.5829], ["F", "8j", 0.1398, 0.1868, 0.2667]], "relaxed_in": "r²SCAN+rVV10", "starting_structure": "a calculated one from the Materials Project"}, "values": {"mean_charges_e": {"N": -1.15, "H": 0.54, "Zr": 2.88, "S": 4.06, "O": -1.38, "F": -0.76}, "charges_of_unlike_sites_e": {"H1": 0.52, "H2": 0.51, "H3": 0.49, "H4": 0.51, "H5": 0.49, "H6": 0.52, "H7": 0.64, "H8": 0.67, "H9": 0.51, "H10": 0.51, "O1": -1.43, "O2": -1.42, "O3": -1.28, "O4": -1.43}, "mean_basin_volumes_Å3": {"N": 14.2, "H": 2.3, "Zr": 9.3, "S": 3.5, "O": 16.4, "F": 13.4}}, "ground_state": {"method": "r²SCAN+rVV10", "program": "our DFT code", "energy_above_hull_meV_per_atom": 0, "magnetic_order": "none"}, "run_times": {"this_property": ["Our DFT code, r²SCAN+rVV10 single point with Bader charges (74 atoms, 60 k-points): 45 s on 16 vCPUs (AMD EPYC)."]}}